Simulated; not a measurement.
{"material": "monolayer PtTe₂ on Co(10-10)", "family": "contacts to monolayer semiconductors", "design": {"channel": "1T-PtTe2", "contact": "Co", "face": "(10-10)"}, "system": "monolayer PtTe₂ on Co(10-10)", "channel": "PtTe₂", "contact": "Co", "contact_structure": "hcp", "contact_face": "(10-10)", "method": "One unstrained sheet on a slab of the contact, relaxed in r²SCAN+rVV10 by our DFT code, with 0.1 eV of Gaussian smearing, from a structure that the learned potential PET-MAD had chosen and relaxed. The free sheet's HSE06 band edges, with spin–orbit shifts from r²SCAN in VASP, are placed by the electrostatic potential at the sheet's innermost atoms. The values are the cells' weighted mean.", "check_against_measurements": {"summary": "Against published spectra of 18 monolayers on clean conductors (such as those of Bruix et al.), hole barriers were 0.20 eV off (root mean square, and 0.64 at worst), and the change from one channel to another 0.13 eV off, while three monolayer transistors' electron barriers (Xing et al. and Liu et al.) were 0.16 to 0.63 eV under the calculated ones. The change from one contact to another is much less sure: in those spectra it was 0.23 eV off, no better than predicting no change (0.20), and in devices, mostly of thicker flakes that were calculated as one sheet, it was 0.34 eV off against 0.42, a gain that rests on one laboratory's series, with only 5 of 14 large calculated changes measured at half their size or more. One more measured contact gave no result, as its relaxation didn't settle. A later comparison, with one spectrum each of MoSSe, WSSe, PtTe₂, phosphorene, arsenene and PbI₂ (such as that of Sakano et al.), was worse: their hole barriers were 0.38 eV off (0.73 for phosphorene), and a change of channel 0.41 eV, against 0.73 for predicting none. Beyond those, only the dichalcogenides of Mo and W, PtSe₂, InSe and GaSe were compared. The other properties, the metallic compounds and most of the other contacts weren't.", "properties": {"electron barrier": {"bar": "missed, with an error of 0.23 eV in a change of contact in spectra, against 0.20 for predicting no change, though it met the bar in devices and, over all the spectra, for a change of channel", "least_change_taken_as_resolved": "0.45 eV"}, "hole barrier": {"bar": "missed, with an error of 0.23 eV in a change of contact in spectra, against 0.20 for predicting no change, though it met the bar in devices and, over all the spectra, for a change of channel", "least_change_taken_as_resolved": "0.45 eV"}}, "failed": {"a barrier's change between two contacts, against spectra": "an error in a change of 0.23 eV, against a bar of 0.40 and 0.20 for predicting no change, though it beat that against devices"}}, "limits": "This is an ideal, clean and static contact to an undoped sheet, unlike a metal that is evaporated straight onto one. The free sheet's edges are moved rigidly, which leaves out the contact's screening of the gap and the mixing of their states. Barriers read from transistors can be far lower. Only pure Fe, Co and Ni have spin, and no charge density wave is looked for, though a contact's free top layer can relax into one. The sheet can shift one thin slab's work function by up to about 0.3 eV.", "caution": "Some of these results are doubtful; see the notes after them.", "definitions": "The electron barrier is the sheet's conduction edge less the Fermi level, and the hole barrier the Fermi level less its valence edge. The spacing is between the two facing planes of atoms. The work of separation parts the two without letting either relax.", "free_sheet": {"structure": "1T", "lattice_A": [3.959, 3.959], "ionisation_energy_eV": 4.578, "electron_affinity_eV": 3.926}, "values": {"electron_barrier_eV": 0.928, "hole_barrier_eV": -0.277, "work_function_of_slab_underside_eV": 4.801, "vacuum_level_change_on_adding_sheet_eV": -0.177, "rigid_work_of_separation_J_per_m2": 1.611, "spacing_between_outer_planes_A": 2.126}, "cells": [{"contact_thickness": "8 planes", "contact_strains": [0.012, -0.0111], "area_A2": 108.57, "weight": 0.5, "values": {"electron_barrier_eV": 0.93, "hole_barrier_eV": -0.279, "work_function_of_slab_underside_eV": 4.819, "vacuum_level_change_on_adding_sheet_eV": -0.196, "rigid_work_of_separation_J_per_m2": 1.621, "spacing_between_outer_planes_A": 2.115}, "largest_force_eV_per_A": 0.083, "structure_from_learned_potential": {"cell_A": [[3.959, 0.0, 0.0], [0.0, 27.426, 0.0], [0.0, 0.0, 25.677]], "symbols": ["Te", "Pt", "Te", "Te", "Pt", "Te", "Te", "Pt", "Te", "Te", "Pt", "Te", "Te", "Pt", "Te", "Te", "Pt", "Te", "Te", "Pt", "Te", "Te", "Pt", "Te", "Co", "Co", "Co", "Co", "Co", "Co", "Co", "Co", "Co", "Co", "Co", "Co", "Co", "Co", "Co", "Co", "Co", "Co", "Co", "Co", "Co", "Co", "Co", "Co", "Co", "Co", "Co", "Co", "Co", "Co", "Co", "Co", "Co", "Co", "Co", "Co", "Co", "Co", "Co", "Co", "Co", "Co", "Co", "Co", "Co", "Co", "Co", "Co", "Co", "Co", "Co", "Co", "Co", "Co", "Co", "Co", "Co", "Co", "Co", "Co", "Co", "Co", "Co", "Co", "Co", "Co", "Co", "Co", "Co", "Co", "Co", "Co", "Co", "Co", "Co", "Co", "Co", "Co", "Co", "Co", "Co", "Co", "Co", "Co", "Co", "Co", "Co", "Co"], "positions_A": [[2.014, 17.584, 18.478], [2.007, 19.96, 17.146], [3.988, 18.841, 15.766], [3.986, 21.226, 18.436], [3.989, 23.471, 16.945], [5.962, 22.201, 15.42], [2.011, 24.512, 18.433], [2.034, 26.92, 17.201], [4.013, 25.936, 15.76], [4.012, 28.043, 18.626], [4.03, 30.29, 17.153], [6.005, 29.195, 15.532], [2.053, 31.324, 18.662], [2.077, 33.67, 17.301], [4.053, 32.608, 15.912], [4.056, 34.854, 18.677], [4.089, 37.023, 17.133], [6.119, 35.844, 15.554], [2.097, 38.114, 18.63], [2.055, 40.435, 17.212], [4.04, 39.307, 15.843], [4.031, 41.692, 18.511], [3.996, 43.899, 17.022], [5.977, 42.609, 15.441], [0.004, -0.044, 13.641], [0.008, 2.494, 13.739], [0.005, 4.994, 13.566], [-0.012, 7.465, 13.674], [-0.008, 10.011, 13.688], [0.004, 12.472, 13.551], [0.014, 14.967, 13.721], [0.008, 17.478, 13.634], [0.007, 19.935, 13.581], [0.009, 22.444, 13.75], [0.004, 24.924, 13.578], [1.983, 26.175, 13.042], [1.983, 1.232, 13.088], [1.985, 3.725, 13.073], [1.977, 6.241, 13.047], [1.967, 8.735, 13.094], [1.978, 11.217, 13.05], [1.987, 13.732, 13.082], [1.987, 16.221, 13.077], [1.985, 18.696, 13.043], [1.985, 21.19, 13.073], [1.985, 23.674, 13.077], [0.0, 26.179, 11.635], [0.0, 1.247, 11.635], [0.0, 3.74, 11.635], [0.0, 6.233, 11.635], [0.0, 8.726, 11.635], [0.0, 11.22, 11.635], [0.0, 13.713, 11.635], [0.0, 16.206, 11.635], [0.0, 18.7, 11.635], [0.0, 21.193, 11.635], [0.0, 23.686, 11.635], [1.979, 24.933, 11.013], [1.979, 0.0, 11.013], [1.979, 2.493, 11.013], [1.979, 4.986, 11.013], [1.979, 7.48, 11.013], [1.979, 9.973, 11.013], [1.979, 12.466, 11.013], [1.979, 14.96, 11.013], [1.979, 17.453, 11.013], [1.979, 19.946, 11.013], [1.979, 22.439, 11.013], [0.0, 24.933, 9.574], [0.0, 0.0, 9.574], [0.0, 2.493, 9.574], [0.0, 4.986, 9.574], [0.0, 7.48, 9.574], [0.0, 9.973, 9.574], [0.0, 12.466, 9.574], [0.0, 14.96, 9.574], [0.0, 17.453, 9.574], [0.0, 19.946, 9.574], [0.0, 22.439, 9.574], [1.979, 23.686, 8.96], [1.979, 26.179, 8.96], [1.979, 1.247, 8.96], [1.979, 3.74, 8.96], [1.979, 6.233, 8.96], [1.979, 8.726, 8.96], [1.979, 11.22, 8.96], [1.979, 13.713, 8.96], [1.979, 16.206, 8.96], [1.979, 18.7, 8.96], [1.979, 21.193, 8.96], [0.0, 23.686, 7.502], [0.0, 26.179, 7.502], [0.0, 1.247, 7.502], [0.0, 3.74, 7.502], [0.0, 6.233, 7.502], [0.0, 8.726, 7.502], [0.0, 11.22, 7.502], [0.0, 13.713, 7.502], [0.0, 16.206, 7.502], [0.0, 18.7, 7.502], [0.0, 21.193, 7.502], [1.979, 22.439, 7.0], [1.979, 24.933, 7.0], [1.979, 0.0, 7.0], [1.979, 2.493, 7.0], [1.979, 4.986, 7.0], [1.979, 7.48, 7.0], [1.979, 9.973, 7.0], [1.979, 12.466, 7.0], [1.979, 14.96, 7.0], [1.979, 17.453, 7.0], [1.979, 19.946, 7.0]]}, "structure_after_dft": {"cell_A": [[3.959, 0.0, 0.0], [0.0, 27.426, 0.0], [0.0, 0.0, 25.677]], "symbols": ["Te", "Pt", "Te", "Te", "Pt", "Te", "Te", "Pt", "Te", "Te", "Pt", "Te", "Te", "Pt", "Te", "Te", "Pt", "Te", "Te", "Pt", "Te", "Te", "Pt", "Te", "Co", "Co", "Co", "Co", "Co", "Co", "Co", "Co", "Co", "Co", "Co", "Co", "Co", "Co", "Co", "Co", "Co", "Co", "Co", "Co", "Co", "Co", "Co", "Co", "Co", "Co", "Co", "Co", "Co", "Co", "Co", "Co", "Co", "Co", "Co", "Co", "Co", "Co", "Co", "Co", "Co", "Co", "Co", "Co", "Co", "Co", "Co", "Co", "Co", "Co", "Co", "Co", "Co", "Co", "Co", "Co", "Co", "Co", "Co", "Co", "Co", "Co", "Co", "Co", "Co", "Co", "Co", "Co", "Co", "Co", "Co", "Co", "Co", "Co", "Co", "Co", "Co", "Co", "Co", "Co", "Co", "Co", "Co", "Co", "Co", "Co", "Co", "Co"], "positions_A": [[2.016, 17.61, 18.706], [2.01, 19.945, 17.354], [3.99, 18.852, 15.958], [3.989, 21.166, 18.7], [3.986, 23.42, 17.242], [5.959, 22.155, 15.695], [2.009, 24.492, 18.689], [2.011, 26.847, 17.372], [3.99, 25.784, 15.973], [3.989, 28.012, 18.771], [3.992, 30.272, 17.324], [5.962, 29.09, 15.75], [2.015, 31.315, 18.797], [2.023, 33.676, 17.453], [4.002, 32.584, 16.076], [4.002, 34.87, 18.82], [4.01, 37.088, 17.331], [5.985, 35.901, 15.776], [2.033, 38.154, 18.814], [2.021, 40.494, 17.421], [4.0, 39.39, 16.048], [4.0, 41.739, 18.74], [3.994, 43.942, 17.251], [5.967, 42.676, 15.702], [0.002, -0.002, 13.748], [0.006, 2.466, 13.888], [0.002, 4.988, 13.66], [0.0, 7.492, 13.743], [-0.003, 9.979, 13.906], [0.003, 12.465, 13.652], [0.007, 14.954, 13.789], [0.001, 17.446, 13.746], [0.001, 19.964, 13.69], [0.007, 22.43, 13.84], [0.001, 24.919, 13.67], [1.98, 26.166, 13.05], [1.982, 1.238, 13.111], [1.984, 3.742, 13.098], [1.98, 6.246, 13.057], [1.98, 8.748, 13.121], [1.982, 11.225, 13.082], [1.983, 13.738, 13.089], [1.982, 16.236, 13.097], [1.98, 18.694, 13.064], [1.982, 21.201, 13.094], [1.982, 23.695, 13.096], [0.0, 26.179, 11.659], [0.0, 1.247, 11.659], [0.0, 3.74, 11.659], [0.0, 6.233, 11.659], [0.0, 8.726, 11.659], [0.0, 11.22, 11.659], [0.0, 13.713, 11.659], [0.0, 16.206, 11.659], [0.0, 18.7, 11.659], [0.0, 21.193, 11.659], [0.0, 23.686, 11.659], [1.979, 24.933, 10.98], [1.979, 0.0, 10.98], [1.979, 2.493, 10.98], [1.979, 4.986, 10.98], [1.979, 7.48, 10.98], [1.979, 9.973, 10.98], [1.979, 12.466, 10.98], [1.979, 14.96, 10.98], [1.979, 17.453, 10.98], [1.979, 19.946, 10.98], [1.979, 22.439, 10.98], [0.0, 24.933, 9.518], [0.0, 0.0, 9.518], [0.0, 2.493, 9.518], [0.0, 4.986, 9.518], [0.0, 7.48, 9.518], [0.0, 9.973, 9.518], [0.0, 12.466, 9.518], [0.0, 14.96, 9.518], [0.0, 17.453, 9.518], [0.0, 19.946, 9.518], [0.0, 22.439, 9.518], [1.979, 23.686, 8.83], [1.979, 26.179, 8.83], [1.979, 1.247, 8.83], [1.979, 3.74, 8.83], [1.979, 6.233, 8.83], [1.979, 8.726, 8.83], [1.979, 11.22, 8.83], [1.979, 13.713, 8.83], [1.979, 16.206, 8.83], [1.979, 18.7, 8.83], [1.979, 21.193, 8.83], [0.0, 23.686, 7.385], [0.0, 26.179, 7.385], [0.0, 1.247, 7.385], [0.0, 3.74, 7.385], [0.0, 6.233, 7.385], [0.0, 8.726, 7.385], [0.0, 11.22, 7.385], [0.0, 13.713, 7.385], [0.0, 16.206, 7.385], [0.0, 18.7, 7.385], [0.0, 21.193, 7.385], [1.979, 22.439, 6.781], [1.979, 24.933, 6.781], [1.979, 0.0, 6.781], [1.979, 2.493, 6.781], [1.979, 4.986, 6.781], [1.979, 7.48, 6.781], [1.979, 9.973, 6.781], [1.979, 12.466, 6.781], [1.979, 14.96, 6.781], [1.979, 17.453, 6.781], [1.979, 19.946, 6.781]]}}, {"contact_thickness": "10 planes", "contact_strains": [0.012, -0.0111], "area_A2": 108.57, "weight": 0.5, "values": {"electron_barrier_eV": 0.926, "hole_barrier_eV": -0.275, "work_function_of_slab_underside_eV": 4.783, "vacuum_level_change_on_adding_sheet_eV": -0.157, "rigid_work_of_separation_J_per_m2": 1.602, "spacing_between_outer_planes_A": 2.138}, "largest_force_eV_per_A": 0.081, "structure_from_learned_potential": {"cell_A": [[3.959, 0.0, 0.0], [0.0, 27.426, 0.0], [0.0, 0.0, 27.755]], "symbols": ["Te", "Pt", "Te", "Te", "Pt", "Te", "Te", "Pt", "Te", "Te", "Pt", "Te", "Te", "Pt", "Te", "Te", "Pt", "Te", "Te", "Pt", "Te", "Te", "Pt", "Te", "Co", "Co", "Co", "Co", "Co", "Co", "Co", "Co", "Co", "Co", "Co", "Co", "Co", "Co", "Co", "Co", "Co", "Co", "Co", "Co", "Co", "Co", "Co", "Co", "Co", "Co", "Co", "Co", "Co", "Co", "Co", "Co", "Co", "Co", "Co", "Co", "Co", "Co", "Co", "Co", "Co", "Co", "Co", "Co", "Co", "Co", "Co", "Co", "Co", "Co", "Co", "Co", "Co", "Co", "Co", "Co", "Co", "Co", "Co", "Co", "Co", "Co", "Co", "Co", "Co", "Co", "Co", "Co", "Co", "Co", "Co", "Co", "Co", "Co", "Co", "Co", "Co", "Co", "Co", "Co", "Co", "Co", "Co", "Co", "Co", "Co", "Co", "Co", "Co", "Co", "Co", "Co", "Co", "Co", "Co", "Co", "Co", "Co", "Co", "Co", "Co", "Co", "Co", "Co", "Co", "Co", "Co", "Co", "Co", "Co"], "positions_A": [[3.838, 24.885, 20.755], [3.793, 27.054, 19.211], [5.723, 25.88, 17.628], [5.779, 28.145, 20.707], [5.837, 30.467, 19.289], [7.813, 29.338, 17.922], [3.864, 31.726, 20.585], [3.888, 33.932, 19.097], [5.896, 32.638, 17.513], [5.858, 35.042, 20.554], [5.881, 37.417, 19.221], [7.861, 36.298, 17.842], [3.907, 38.686, 20.51], [3.904, 40.929, 19.017], [5.91, 39.655, 17.492], [5.873, 41.969, 20.506], [5.856, 44.378, 19.276], [7.838, 43.394, 17.835], [3.882, 45.502, 20.7], [3.862, 47.749, 19.228], [5.854, 46.654, 17.604], [5.834, 48.782, 20.737], [5.817, 51.129, 19.377], [7.803, 50.068, 17.988], [0.015, 0.036, 15.763], [0.004, 2.498, 15.63], [-0.013, 4.993, 15.797], [-0.002, 7.504, 15.712], [0.0, 9.962, 15.658], [-0.008, 12.471, 15.825], [0.002, 14.952, 15.656], [0.002, 17.41, 15.718], [-0.002, 19.948, 15.813], [-0.001, 22.447, 15.643], [0.015, 24.916, 15.748], [1.996, 26.186, 15.163], [1.986, 1.243, 15.118], [1.977, 3.758, 15.149], [1.974, 6.247, 15.144], [1.979, 8.721, 15.111], [1.978, 11.217, 15.14], [1.977, 13.701, 15.143], [1.982, 16.202, 15.109], [1.982, 18.686, 15.156], [1.978, 21.178, 15.139], [1.986, 23.692, 15.115], [0.0, 26.179, 13.72], [0.0, 1.247, 13.72], [0.0, 3.74, 13.72], [0.0, 6.233, 13.72], [0.0, 8.726, 13.72], [0.0, 11.22, 13.72], [0.0, 13.713, 13.72], [0.0, 16.206, 13.72], [0.0, 18.7, 13.72], [0.0, 21.193, 13.72], [0.0, 23.686, 13.72], [1.979, 24.933, 13.084], [1.979, 0.0, 13.084], [1.979, 2.493, 13.084], [1.979, 4.986, 13.084], [1.979, 7.48, 13.084], [1.979, 9.973, 13.084], [1.979, 12.466, 13.084], [1.979, 14.96, 13.084], [1.979, 17.453, 13.084], [1.979, 19.946, 13.084], [1.979, 22.439, 13.084], [0.0, 24.933, 11.648], [0.0, 0.0, 11.648], [0.0, 2.493, 11.648], [0.0, 4.986, 11.648], [0.0, 7.48, 11.648], [0.0, 9.973, 11.648], [0.0, 12.466, 11.648], [0.0, 14.96, 11.648], [0.0, 17.453, 11.648], [0.0, 19.946, 11.648], [0.0, 22.439, 11.648], [1.979, 23.686, 11.012], [1.979, 26.179, 11.012], [1.979, 1.247, 11.012], [1.979, 3.74, 11.012], [1.979, 6.233, 11.012], [1.979, 8.726, 11.012], [1.979, 11.22, 11.012], [1.979, 13.713, 11.012], [1.979, 16.206, 11.012], [1.979, 18.7, 11.012], [1.979, 21.193, 11.012], [0.0, 23.686, 9.583], [0.0, 26.179, 9.583], [0.0, 1.247, 9.583], [0.0, 3.74, 9.583], [0.0, 6.233, 9.583], [0.0, 8.726, 9.583], [0.0, 11.22, 9.583], [0.0, 13.713, 9.583], [0.0, 16.206, 9.583], [0.0, 18.7, 9.583], [0.0, 21.193, 9.583], [1.979, 22.439, 8.954], [1.979, 24.933, 8.954], [1.979, 0.0, 8.954], [1.979, 2.493, 8.954], [1.979, 4.986, 8.954], [1.979, 7.48, 8.954], [1.979, 9.973, 8.954], [1.979, 12.466, 8.954], [1.979, 14.96, 8.954], [1.979, 17.453, 8.954], [1.979, 19.946, 8.954], [0.0, 22.439, 7.509], [0.0, 24.933, 7.509], [0.0, 0.0, 7.509], [0.0, 2.493, 7.509], [0.0, 4.986, 7.509], [0.0, 7.48, 7.509], [0.0, 9.973, 7.509], [0.0, 12.466, 7.509], [0.0, 14.96, 7.509], [0.0, 17.453, 7.509], [0.0, 19.946, 7.509], [1.979, 21.193, 7.0], [1.979, 23.686, 7.0], [1.979, 26.179, 7.0], [1.979, 1.247, 7.0], [1.979, 3.74, 7.0], [1.979, 6.233, 7.0], [1.979, 8.726, 7.0], [1.979, 11.22, 7.0], [1.979, 13.713, 7.0], [1.979, 16.206, 7.0], [1.979, 18.7, 7.0]]}, "structure_after_dft": {"cell_A": [[3.959, 0.0, 0.0], [0.0, 27.426, 0.0], [0.0, 0.0, 27.755]], "symbols": ["Te", "Pt", "Te", "Te", "Pt", "Te", "Te", "Pt", "Te", "Te", "Pt", "Te", "Te", "Pt", "Te", "Te", "Pt", "Te", "Te", "Pt", "Te", "Te", "Pt", "Te", "Co", "Co", "Co", "Co", "Co", "Co", "Co", "Co", "Co", "Co", "Co", "Co", "Co", "Co", "Co", "Co", "Co", "Co", "Co", "Co", "Co", "Co", "Co", "Co", "Co", "Co", "Co", "Co", "Co", "Co", "Co", "Co", "Co", "Co", "Co", "Co", "Co", "Co", "Co", "Co", "Co", "Co", "Co", "Co", "Co", "Co", "Co", "Co", "Co", "Co", "Co", "Co", "Co", "Co", "Co", "Co", "Co", "Co", "Co", "Co", "Co", "Co", "Co", "Co", "Co", "Co", "Co", "Co", "Co", "Co", "Co", "Co", "Co", "Co", "Co", "Co", "Co", "Co", "Co", "Co", "Co", "Co", "Co", "Co", "Co", "Co", "Co", "Co", "Co", "Co", "Co", "Co", "Co", "Co", "Co", "Co", "Co", "Co", "Co", "Co", "Co", "Co", "Co", "Co", "Co", "Co", "Co", "Co", "Co", "Co"], "positions_A": [[3.872, 24.908, 20.919], [3.858, 27.117, 19.421], [5.822, 25.939, 17.896], [5.838, 28.192, 20.902], [5.854, 30.538, 19.536], [7.831, 29.431, 18.157], [3.878, 31.777, 20.861], [3.897, 33.978, 19.365], [5.876, 32.715, 17.824], [5.876, 35.076, 20.815], [5.881, 37.406, 19.461], [7.861, 36.311, 18.063], [3.903, 38.626, 20.809], [3.903, 40.88, 19.354], [5.896, 39.618, 17.804], [5.88, 41.954, 20.802], [5.872, 44.305, 19.486], [7.852, 43.244, 18.082], [3.894, 45.466, 20.887], [3.885, 47.724, 19.44], [5.872, 46.551, 17.87], [5.862, 48.782, 20.91], [5.852, 51.137, 19.555], [7.833, 50.037, 18.186], [0.01, 0.009, 15.901], [-0.001, 2.509, 15.768], [-0.009, 4.988, 15.893], [0.001, 7.483, 15.848], [-0.001, 9.994, 15.79], [-0.011, 12.46, 15.94], [-0.0, 14.948, 15.776], [0.001, 17.447, 15.851], [-0.004, 19.926, 15.936], [-0.001, 22.444, 15.769], [0.01, 24.932, 15.848], [1.985, 26.181, 15.252], [1.981, 1.256, 15.189], [1.975, 3.772, 15.206], [1.976, 6.265, 15.209], [1.979, 8.723, 15.181], [1.977, 11.227, 15.206], [1.976, 13.72, 15.205], [1.98, 16.188, 15.167], [1.979, 18.681, 15.227], [1.974, 21.192, 15.206], [1.981, 23.682, 15.17], [0.0, 26.179, 13.764], [0.0, 1.247, 13.764], [0.0, 3.74, 13.764], [0.0, 6.233, 13.764], [0.0, 8.726, 13.764], [0.0, 11.22, 13.764], [0.0, 13.713, 13.764], [0.0, 16.206, 13.764], [0.0, 18.7, 13.764], [0.0, 21.193, 13.764], [0.0, 23.686, 13.764], [1.979, 24.933, 13.088], [1.979, 0.0, 13.088], [1.979, 2.493, 13.088], [1.979, 4.986, 13.088], [1.979, 7.48, 13.088], [1.979, 9.973, 13.088], [1.979, 12.466, 13.088], [1.979, 14.96, 13.088], [1.979, 17.453, 13.088], [1.979, 19.946, 13.088], [1.979, 22.439, 13.088], [0.0, 24.933, 11.627], [0.0, 0.0, 11.627], [0.0, 2.493, 11.627], [0.0, 4.986, 11.627], [0.0, 7.48, 11.627], [0.0, 9.973, 11.627], [0.0, 12.466, 11.627], [0.0, 14.96, 11.627], [0.0, 17.453, 11.627], [0.0, 19.946, 11.627], [0.0, 22.439, 11.627], [1.979, 23.686, 10.955], [1.979, 26.179, 10.955], [1.979, 1.247, 10.955], [1.979, 3.74, 10.955], [1.979, 6.233, 10.955], [1.979, 8.726, 10.955], [1.979, 11.22, 10.955], [1.979, 13.713, 10.955], [1.979, 16.206, 10.955], [1.979, 18.7, 10.955], [1.979, 21.193, 10.955], [0.0, 23.686, 9.496], [0.0, 26.179, 9.496], [0.0, 1.247, 9.496], [0.0, 3.74, 9.496], [0.0, 6.233, 9.496], [0.0, 8.726, 9.496], [0.0, 11.22, 9.496], [0.0, 13.713, 9.496], [0.0, 16.206, 9.496], [0.0, 18.7, 9.496], [0.0, 21.193, 9.496], [1.979, 22.439, 8.811], [1.979, 24.933, 8.811], [1.979, 0.0, 8.811], [1.979, 2.493, 8.811], [1.979, 4.986, 8.811], [1.979, 7.48, 8.811], [1.979, 9.973, 8.811], [1.979, 12.466, 8.811], [1.979, 14.96, 8.811], [1.979, 17.453, 8.811], [1.979, 19.946, 8.811], [0.0, 22.439, 7.366], [0.0, 24.933, 7.366], [0.0, 0.0, 7.366], [0.0, 2.493, 7.366], [0.0, 4.986, 7.366], [0.0, 7.48, 7.366], [0.0, 9.973, 7.366], [0.0, 12.466, 7.366], [0.0, 14.96, 7.366], [0.0, 17.453, 7.366], [0.0, 19.946, 7.366], [1.979, 21.193, 6.768], [1.979, 23.686, 6.768], [1.979, 26.179, 6.768], [1.979, 1.247, 6.768], [1.979, 3.74, 6.768], [1.979, 6.233, 6.768], [1.979, 8.726, 6.768], [1.979, 11.22, 6.768], [1.979, 13.713, 6.768], [1.979, 16.206, 6.768], [1.979, 18.7, 6.768]]}}], "notes_on_the_results": {"notes": ["in the slab's own method the sheet's valence edge lies at −0.05 eV from the Fermi level, so with 0.1 eV of smearing holes enter that band and hold the Fermi level there; the hole barrier uses HSE06's edge with its spin–orbit shift, which lies at +0.33 eV from that one", "a negative hole barrier means that there is none, and its size is overstated, by up to 0.33 eV, since in the slab's own method, which has no spin–orbit coupling, that band begins to fill so much later", "the sheet is chemically bound, by over 1 J/m², so mixed states may lie in its gap, and the barriers only say where the free sheet's edges would lie"]}, "run_times": ["starting structure from the learned potential PET-MAD, 2 runs (112 to 134 atoms): 86 to 140 s each on 16 vCPUs (AMD EPYC).", "r²SCAN+rVV10 relaxation in our DFT code, 5 runs (112 to 134 atoms): 5,906 to 6,843 s each on 60 vCPUs (AMD EPYC, Intel Xeon).", "r²SCAN+rVV10 single point in our DFT code, 2 runs (112 to 134 atoms): 10,988 to 12,176 s each on 60 vCPUs (AMD EPYC, Intel Xeon).", "r²SCAN+rVV10 single points on the whole and its two parts in our DFT code, 2 runs (112 to 134 atoms): 2,965 to 8,477 s each on 60 vCPUs (AMD EPYC, Intel Xeon)."]}